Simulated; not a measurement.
{"material": "amorphous Y₃₉Ta₃₆Ti₂₅ oxide", "nominal_atomic_percent": {"O": 66.5, "Ta": 12.06, "Ti": 8.38, "Y": 13.07}, "how_its_cells_were_made": "The learned potential PET-MAD-S 1.6 cooled 6 melts of about 100 atoms (starting temperature 4000 to 4500 K) at 88 to 290 K/ps, with its pressure corrected to DFT's, to 45% of their starting temperature, and then to 300 K in a few ps. VASP, in r²SCAN+rVV10 without spin, then relaxed each glass's atoms and volume at 0 K. Springs kept the hot anions from pairing. So fast a quench leaves more disorder than a real glass has, and the composition may really crystallise or unmix.", "cell": "Number 3 of 6. One cell's values scatter about the glass's.", "atoms_in_the_cell": {"O": 67, "Ta": 12, "Ti": 8, "Y": 14}, "structure": {"method": "A learned potential's quench, last relaxed in r²SCAN+rVV10 by our DFT code.", "cubic_cell_side_angstrom": 10.831, "positions_angstrom": {"O": [[8.42, 7.62, 2.63], [4.93, 5.79, 7.81], [3.16, 4.05, 1.44], [2.88, 0.55, 4.52], [8.81, 2.54, 0.09], [4.04, 3.15, 6.96], [7.33, 4.67, 6.23], [10.17, 5.39, 9.68], [5.31, 9.96, 3.92], [5.58, 7.35, 10.2], [3.55, 7.46, 5.6], [7.51, 9.26, 0.4], [10.25, 0.35, 10.11], [1.53, 3.01, 5.24], [5.41, 6.3, 2.37], [9.35, 2.7, 2.35], [2.45, 6.35, 2.87], [8.97, 9.23, 9.01], [10.17, 8.05, 0.33], [0.87, 7.08, 8.13], [6.82, 1.17, 4.86], [5.1, 5.12, 4.97], [8.95, 2.22, 8.15], [8.35, 9.93, 4.47], [7.27, 4.15, 3.58], [5.58, 10.63, 1.19], [7.51, 0.52, 9.62], [4.33, 2.77, 4.33], [1.73, 9.15, 5.45], [1.34, 9.69, 7.95], [1.04, 3.26, 8.5], [4.86, 0.63, 6.3], [5.5, 3.33, 2.03], [6.38, 2.43, 0.08], [7.7, 10.58, 7.06], [5.69, 8.93, 6.78], [8.98, 0.11, 1.49], [7.29, 7.05, 8.17], [7.89, 5.02, 1.06], [0.82, 2.47, 0.02], [9.83, 8.64, 6.38], [2.67, 1.03, 7.34], [10.01, 5.13, 3.54], [0.61, 10.63, 1.48], [7.12, 1.42, 2.35], [3.69, 2.13, 9.82], [0.59, 4.85, 1.16], [6.17, 2.31, 8.09], [2.4, 10.14, 10.17], [0.81, 1.91, 2.7], [3.31, 7.92, 8.39], [8.54, 6.65, 5.5], [0.01, 0.12, 4.62], [4.82, 10.51, 8.8], [6.81, 8.18, 4.61], [3.08, 0.39, 1.95], [10.81, 7.75, 4.02], [4.17, 8.47, 1.42], [2.38, 5.38, 9.69], [9.17, 2.81, 5.2], [1.54, 5.82, 5.31], [10.05, 4.86, 6.57], [1.91, 9.09, 2.91], [10.55, 0.57, 7.31], [4.97, 4.8, 10.46], [1.99, 7.82, 0.2], [7.45, 4.57, 9.19]], "Ta": [[10.42, 1.52, 1.09], [2.66, 9.49, 1.1], [1.42, 0.13, 3.32], [4.49, 1.39, 8.24], [8.89, 4.69, 5.05], [1.99, 7.37, 4.4], [3.11, 2.12, 5.64], [0.85, 4.4, 10.09], [8.99, 8.1, 4.35], [7.58, 3.31, 1.63], [6.51, 10.09, 5.42], [7.62, 2.76, 9.33]], "Ti": [[0.29, 9.83, 6.34], [1.77, 8.29, 9.18], [4.41, 3.32, 0.37], [7.12, 0.43, 0.7], [8.91, 0.16, 8.28], [6.06, 5.93, 9.2], [9.37, 9.54, 0.05], [5.46, 4.79, 3.28]], "Y": [[3.61, 6.34, 0.75], [8.79, 1.13, 3.88], [6.56, 9.05, 9.04], [3.51, 9.49, 6.78], [9.69, 6.19, 1.39], [6.21, 8.44, 2.31], [1.33, 4.34, 3.17], [6.07, 3.03, 5.88], [1.35, 0.95, 9.18], [2.75, 5.95, 7.35], [6.14, 6.71, 6.13], [4.95, 1.03, 3.0], [9.54, 6.69, 7.8], [10.68, 2.78, 6.79]]}}, "density": {"method": "The volume that VASP's r²SCAN+rVV10 gave after the learned potential's quench.", "known_error": "It was 4% from the measured density (root mean square) in 45 oxide glasses and dense films.", "g_per_cm3": 6.37}, "thermal_conductivity": {"method": "Calculated by the harmonic theory of Allen and Feldman, in r²SCAN+rVV10 without spin, by our plane-wave PAW DFT code. That relaxed the cell's atoms again at its volume, to 0.003 eV/Å, and found its force constants by perturbation theory, at 500 eV and Γ. They were interpolated to 4×4×4 wavevectors, with the long-ranged forces of the Born charges. A mode's diffusivity sums its couplings to the others by the heat flux, and we gave that sum's delta function a Gaussian's standard deviation of 1.1 meV, which is four spacings of the lower half of the modes. The modes have Bose–Einstein statistics, and the structure is frozen at every temperature. Anharmonicity, the long free paths of sound waves, any electrons' heat and a film's interfaces are left out.", "known_error": "It usually reads low, and it failed its check on films. For about 55 bulk oxide glasses at room temperature, it gave a median 0.8 of the measured value, and 0.65 to 1.1 for eight in ten. About a quarter of those were measured as diffusivities, which we multiplied by our own heat capacities. For 19 oxide and nitride films the median was 0.8 too, but that range was 0.5 to 1.6, and it predicted the changes between one laboratory's films no better than assuming none. In–Zn and In–Ga–Zn oxides read 0.45 to 0.75, and no oxide of Hf or Zr could be checked. Other temperatures are nearly unchecked, and the cold values can be much lower still, as Si₃N₄'s was at 100 K.", "at_300_k_w_per_m_k": 0.827, "along_x_y_and_z_at_300_k_w_per_m_k": [0.783, 0.822, 0.877], "by_temperature_w_per_m_k": {"100 K": 0.415, "150 K": 0.573, "200 K": 0.686, "250 K": 0.768, "300 K": 0.827, "400 K": 0.902, "500 K": 0.944, "600 K": 0.97}}, "dielectric_response": {"method": "Perturbation theory in r²SCAN+rVV10 by our DFT code, on a shifted 2×2×2 mesh, with the ions' part from the harmonic modes at Γ. One soft mode can dominate that part in a cell.", "known_error": "These weren't themselves checked against measurements. In 356 oxide cells both constants were a median 2% above those of a method in VASP, whose static constant erred by about 25% against measured oxides. That one was 1.6 to 1.8 times too high for five of nine films with much La or Zr, and only 0.4 to 0.6 of the four highest measured constants, those of Nb₂O₅, SrTa₂O₆, LaLuO₃ and a bismuth borate.", "electronic_dielectric_constant": 4.41, "static_dielectric_constant": 21.2, "mean_born_charges_e": {"O": -2.39, "Ta": 5.72, "Ti": 4.37, "Y": 4.06}}, "notes_on_the_results": {"remarks": ["1 of the 6 melts showed Bragg peaks at first, and ended amorphous only when cooled again, faster."]}, "run_times": ["r²SCAN+rVV10 relaxation, perturbation theory with a field and Allen–Feldman sums in our DFT code (101 atoms): 560 s on 16 vCPUs (AMD EPYC)."]}